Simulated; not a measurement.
{"formula": "Cs6H5F", "space_group": "C2/m", "property": "spin–orbit splittings at the band edges", "method": {"name": "r²SCAN with spin–orbit coupling", "program": "dft", "known_error": "In our tests on 11 semiconductors with no atom heavier than tellurium, r²SCAN's split-off energies were typically 5% under the measured ones (in Carrier and Wei, arXiv:cond-mat/0403409), while its gaps are usually too narrow, and its spin splittings have had only one test against measurement (Sakano et al., arXiv:1205.3005)."}, "notes": ["The bands, and so the gap, were made self-consistent with spin–orbit coupling, with no atom moved.", "The crystal has an inversion, which with time reversal keeps every level twofold, so no band's spins are split.", "Coordinates of k are in the reciprocal axes of the conventional cell.", "The remaining notes are on the crystal's structure and ground state.", "The gap in r²SCAN+rVV10 is typically 20 to 30% too narrow, by our tests."], "values": {"r²SCAN_gap_without_the_coupling_eV": 2.91, "r²SCAN_gap_with_the_coupling_eV": 2.91, "valence_top_at": "Γ", "conduction_bottom_at": "zone-boundary point k = (0.5, 0.5, −0.5)", "valence_spin_splitting_meV": 0, "valence_spin_splitting_coefficient_α_eV_Å": 0, "conduction_spin_splitting_meV": 0, "conduction_spin_splitting_coefficient_α_eV_Å": 0}, "structure": {"cell": {"a": 7.616, "b": 13.192, "c": 7.61, "beta": 109.51}, "sites": [["Cs", "4i", 0.2585, 0, 0.7425], ["Cs", "8j", 0.2432, 0.3382, 0.7449], ["H", "2a", 0, 0, 0], ["H", "4g", 0, 0.3314, 0], ["H", "4h", 0, 0.1661, 0.5], ["F", "2d", 0, 0.5, 0.5]], "relaxed_in": "r²SCAN+rVV10", "starting_structure": "a calculated one from the Alexandria database"}, "ground_state": {"method": "r²SCAN+rVV10", "program": "dft", "energy_above_hull_meV_per_atom": 8, "magnetic_order": "none"}, "notes_on_the_results": {"notes": ["Without the coupling, neither edge is a threefold level that lies clear of the other bands, so no split-off energy is given."]}, "run_times": {"this_property": ["r²SCAN single point, 2 runs (12 atoms): 6 s (3×3×3 k-mesh) and 16 s (5×5×5 k-mesh) on 4 vCPUs.", "r²SCAN single point with band energies (12 atoms, 3×3×3 k-mesh, bands at 72 k-points): 8 s on 16 vCPUs (AMD EPYC).", "r²SCAN single point with band energies, 2 runs (12 atoms, 3×3×3 k-mesh): 9 s (bands at 15 k-points) and 15 s (bands at 34 k-points) on 4 vCPUs (Intel Xeon).", "r²SCAN+SOC single point with band energies (12 atoms, 3×3×3 k-mesh, with a search for the band edges over many further k-points): 8 s on 16 vCPUs (AMD EPYC).", "Together these used 7.3 vCPU-minutes."]}}